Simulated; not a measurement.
{"formula": "Y2CuSi2", "space_group": "C2/m", "property": "plasma frequency and Fermi velocity", "method": {"name": "r²SCAN", "program": "The DFT code and BoltzTraP2 26.3.1", "known_error": "In our tests on 28 metals, its plasma frequencies missed the measured ones by 13% in the median and were mostly too high, most of all in the magnets Fe and FeSn, at 1.7 and 2.6 times the measured."}, "notes": ["BoltzTraP2 interpolated the bands from 820 irreducible k-points. The sums over the Fermi surface are at 300 K, without spin–orbit coupling. The plasma frequency is Drude's, unscreened. All electrons are taken to have one mean free path λ, which isn't calculated. Correlations that make electrons heavier are left out.", "These are the figures of the magnetic order that is given, and can change much with that order.", "The remaining notes are on the crystal's structure and ground state.", "r²SCAN can give a metal moments that are too large, or that the real one lacks, and can choose the wrong order."], "caution": "The crystal's structure or ground state is in some doubt; see the notes after the results.", "values": {"plasma_frequency_eV": 2.35, "rms_fermi_velocity_1e5_m_per_s": 3.15, "resistivity_times_mean_free_path_1e-16_ohm_m2": 32.7, "lowest_plasma_frequency_eV": 1.98, "highest_plasma_frequency_eV": 2.52, "resistivity_times_mean_free_path_along_best_axis_1e-16_ohm_m2": 28.1, "resistivity_times_mean_free_path_along_worst_axis_1e-16_ohm_m2": 46.1, "spin_polarisation_of_current_percent": 25}, "structure": {"cell": {"a": 10.374, "b": 4.198, "c": 10.133, "beta": 118.64}, "sites": [["Y", "4i", 0.0092, 0, 0.3276], ["Y", "4i", 0.1898, 0, 0.1016], ["Cu", "4i", 0.2727, 0, 0.6428], ["Si", "4i", 0.3613, 0, 0.4359], ["Si", "4i", 0.4909, 0, 0.1174]], "relaxed_in": "r²SCAN", "starting_structure": "a calculated one from the Alexandria database"}, "ground_state": {"method": "r²SCAN", "program": "dft", "energy_above_hull_meV_per_atom": 44, "magnetic_order": "ferromagnetic", "kind_of_order_is_decided_in_this_method": false}, "notes_on_the_results": {"notes": ["The plasma frequency is 1.98 eV at 2° from the normal to the ab plane and 2.52 across that direction, with a root mean square of 2.35.", "The resistivity times λ is 28.1 × 10⁻¹⁶ Ω m² along b, 29.0 at 10° from a and 46.1 at 10° from the normal to the ab plane, with a harmonic mean of 32.7.", "The mean plasma frequency is 1.86 eV for the majority spin and 1.45 eV for the minority spin, which add in squares. In these sums the two spins have 0.12 and 0.29 states per eV and atom, with root-mean-square velocities of 4.55 and 2.31 × 10⁵ m/s. With one relaxation time, the current's spin polarisation is 25%, in favour of the majority spin.", "The remaining notes are on the crystal's structure and ground state.", "The magnetic order is undecided, since the lowest states are too close to rank with confidence."]}, "run_times": {"this_property": ["r²SCAN single point with band energies, 6 runs (10 atoms, 512 k-points, spin-polarised): from 36 s (bands at 410 k-points) to 52 s (bands at 320 k-points) on 16 vCPUs (AMD EPYC), summing to 4.1 min.", "BoltzTraP2, band interpolation and Boltzmann transport, 3 runs (10 atoms, 10 bands): from 3 s (128 irreducible k-points) to 6 s (820 irreducible k-points) on 4 vCPUs (AMD EPYC), summing to 13 s.", "Together these used 66 vCPU-minutes."]}}